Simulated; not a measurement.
{"formula": "MgAu2Zn", "space_group": "P4/mmm", "property": "orbital make-up of the electronic states", "method": {"name": "r²SCAN, with Löwdin's projections of the states", "program": "our DFT code", "known_error": "In our tests on 61 crystals, our DFT code and VASP agreed within 0.05 eV on a centre and 1 point on a share nine times in ten, but another choice of orbitals often changes a share by 10 to 60% of itself, and typically moves a centre by 0.1 eV, or by 0.3 for an early metal's d and 0.7 for a metal's p."}, "notes": ["Our DFT code projects the states on free atoms' orbitals, made orthogonal by Löwdin's method, and our own script averages over energy, so counts and shares are approximate.", "A shell's centre is the mean energy of the middle 80% of its filled states, over all its element's atoms, and its marks are the means around their 10% and 90% points. Its count includes its share of the bonds, so a formally empty shell has one too.", "In our tests against measurement (in arXiv:1505.05245 and arXiv:2007.11150), r²SCAN put the d states of Zn and Cd 1.6 to 3.2 eV too high.", "Energies are from the Fermi level, and states are counted down to −12 eV, or −17 for Zn 3d. A shell may have gaps between its marks, so its centre is a mean and needn't be a level. Weight in a distant band can pull a mark far out, and the centre too.", "Densities of states are of both spins, and are converged to about 5%, except beside narrow peaks and in dips. Those at the Fermi level are averaged over about 0.1 eV, so beside a steep edge they take in its tail.", "These states are calculated without spin–orbit coupling, which would split Au 5d."], "caution": "Some of these results are doubtful; see the notes after them.", "structure": {"cell": {"a": 3.238, "c": 6.297}, "sites": [["Mg", "1a", 0, 0, 0], ["Au", "2h", 0.5, 0.5, 0.2608], ["Zn", "1b", 0, 0, 0.5]], "relaxed_in": "r²SCAN", "starting_structure": "a calculated one from the Open Quantum Materials Database"}, "values": {"filled_shells": {"Au 5d": {"electrons_per_atom": 9.8, "centre_eV": -5.08, "lower_mark_eV": -6.6, "upper_mark_eV": -3.8}, "Zn 3d": {"electrons_per_atom": 10.0, "centre_eV": -7.87, "lower_mark_eV": -8.2, "upper_mark_eV": -6.8}}, "states_at_the_fermi_level_per_eV_per_atom": 0.23, "mean_states_per_eV_per_atom_in_ranges_from_the_fermi_level": {"−1.5 to 0 eV": 0.27, "−0.3 to 0 eV": 0.25, "0 to 0.3 eV": 0.23, "0 to 1.5 eV": 0.24}, "shares_at_the_fermi_level_percent": {"Au 5d": 10, "the rest": 89}, "states_at_the_fermi_level_per_eV_per_atom_of_its_element": {"Au 5d": 0.048, "Zn 3d": 0.004}}, "ground_state": {"method": "r²SCAN", "program": "our DFT code", "energy_above_hull_meV_per_atom": 6, "magnetic_order": "none"}, "notes_on_the_results": {"notes": ["Within 1.5 eV of the Fermi level the density of states, per eV and atom and averaged over about 0.1 eV, is highest (0.29) at the lower end of that range. Within 1.5 eV of the Fermi level it is lowest (0.23) at +0.50 eV.", "The rest of the states lies in shells that aren't named, such as most elements' outer s, or in no orbital, as between the atoms. At the Fermi level it is so large that the named shells are a poor description. Most metals' empty p shells aren't projected on, so their neighbours' counts and shares take in part of that weight.", "The remaining notes are on the crystal's structure and ground state.", "The crystal lies 6 meV per atom above another structure of this formula, one from OQMD in space group P6_3/mmc."]}, "run_times": {"this_property": ["Our DFT code, r²SCAN single point with density of states (4 atoms, 726 k-points, 4,400-point k-mesh for the density of states): 14 s on 4 vCPUs (AMD EPYC)."]}}